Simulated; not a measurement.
{"material": "amorphous Sc₀.₈Zr₀.₂O₁.₆ on monolayer WSe₂", "family": "amorphous insulators on monolayer channels", "design": {"channel": "WSe2", "host": "Sc", "guest": "Zr", "share": 0.2, "nitrogen": 0}, "what": "one periodic stack of amorphous Sc₀.₈Zr₀.₂O₁.₆ and monolayer WSe₂, with two interfaces", "formula": "Sc40W12Zr10H8O84Se24", "method": "A stack is periodic, with one perfect trigonal prismatic sheet of 12 formula units between the two faces of a film of the insulator. The film was melted and quenched alone by the learned potential PET-MAD, with every mass set to 25 u, and four hydrogens on each face, which extra anions balance (two H₂O in an oxide). Restraints kept it within 21 Å, the anions apart, and each hydrogen on an anion near its face. That potential, with D3's dispersion, laid the sheet on the film and set the stack's height. Then r²SCAN+rVV10 relaxed its atoms for up to about eight steps at Γ, and r²SCAN at one other k-point lined up the sheet and the film's middle by the potentials at their atoms. The insulator's edges are medians over 6 cells of the glass alone, which PET-MAD quenched and r²SCAN relaxed. They are from PBE0 with 1/ε∞ of exact exchange, in one snapshot of PET-MAD's zero-point and 300 K vibrations. The sheet is cut from the 2H crystal, as r²SCAN+rVV10 relaxes that. Its edges are the free sheet's in HSE06, each moved as spin–orbit coupling moves r²SCAN's. The code is our DFT code, but for the crystal, the spin–orbit shifts and the glass's ε∞, which are VASP's.", "check_against_measurements": {"summary": "This method failed its check, against 20 barriers for holes by photoemission on MoS₂ and WS₂ of one or more layers. A change of insulator was 1.31 eV off (root mean square), where 0.5 was allowed and predicting no change gives 1.28. The values were 1.0 eV off, and the worst, one each of TiO₂ and ZnO, 2.5 eV. Three changes of channel on silica were 0.95 eV off, against 0.57. Six conduction edges by internal photoemission were from 0.4 eV too low to 1.4 eV too high. These figures are from before hydrogen was tethered to the anions in the melt. The channel's gap, which the barrier for electrons subtracts, is unchecked, as are the density, the permittivity and the bonds.", "properties": {}}, "caveats": ["The barriers rest on the dipoles of the film's faces, which the potential and the assumed amount of hydrogen set, and the standard errors leave that out. The potential feels no long-range field, and nothing keeps a film unpolarised. So a stack's barriers are for the film's middle, between faces whose own can differ by 2 eV. An insulator that is grown on a sheet may meet it quite differently, and its screening of the sheet's gap isn't included.", "A stack has a gap if r²SCAN gives it over 0.3 eV at its one k-point. The others are averaged in, and the mean is unsound if they are the majority.", "By our own rule, a cell is partly crystallised if its cations' strongest Bragg peak is over half a perfect crystal's. Glassy ones have 0.15 to 0.4 of it, and some lie between.", "The hybrid's gaps of these glasses can miss those of real films by about 2 eV either way. Silica's is 9.9 eV against a measured 8.9 (Afanas'ev and Stesmans, 2000).", "The quick quench leaves defects in some films, such as molecules of water, or silicon with under four anions."], "this_stack": {"electron_barrier_ev": 1.66, "hole_barrier_ev": 2.325, "r2scan_gap_at_one_k_point_ev": 2.248}, "mean_of_all_stacks": {"electron_barrier_ev": 1.737, "hole_barrier_ev": 2.249, "percent_with_a_gap": 100.0}, "partly_crystallised": false, "strongest_bragg_peak_of_the_cations": 0.436, "closest_pair_across_without_hydrogen": {"atoms": "Se–O", "angstrom": 2.96}, "hydrogens_on_no_anion": 0, "quench_ps": 14.7, "structure_from_learned_potential": {"lattice_angstrom": [[11.424, 0.0, 0.0], [-5.712, 9.894, 0.0], [0.0, 0.0, 25.341]], "sites_fractional": [["W", 0.1861, 0.6742, 0.0598], ["Se", 0.8542, 0.3419, 0.9942], ["Se", 0.8527, 0.3417, 0.126], ["W", 0.3555, 0.0098, 0.0584], ["Se", 0.0184, 0.6729, 0.9947], ["Se", 0.0182, 0.6757, 0.1243], ["W", 0.187, 0.1767, 0.0596], ["Se", 0.8525, 0.842, 0.9936], ["Se", 0.8536, 0.8419, 0.1248], ["W", 0.3531, 0.5086, 0.0603], ["Se", 0.02, 0.1758, 0.9943], ["Se", 0.0201, 0.1746, 0.1257], ["W", 0.5209, 0.842, 0.0599], ["Se", 0.1864, 0.5079, 0.9945], ["Se", 0.1864, 0.5089, 0.1262], ["W", 0.5203, 0.3424, 0.0597], ["Se", 0.187, 0.0098, 0.9938], ["Se", 0.1881, 0.0079, 0.1228], ["W", 0.6858, 0.6751, 0.0597], ["Se", 0.3535, 0.3427, 0.9941], ["Se", 0.3536, 0.3417, 0.1257], ["W", 0.8532, 0.0089, 0.0598], ["Se", 0.5191, 0.6747, 0.9942], ["Se", 0.52, 0.6756, 0.1258], ["W", 0.6877, 0.1755, 0.0596], ["Se", 0.3531, 0.8408, 0.9939], ["Se", 0.3541, 0.8434, 0.1244], ["W", 0.8515, 0.5071, 0.0599], ["Se", 0.5219, 0.1767, 0.9934], ["Se", 0.5211, 0.1753, 0.1245], ["W", 0.0188, 0.8416, 0.0586], ["Se", 0.6864, 0.5088, 0.994], ["Se", 0.686, 0.5089, 0.1256], ["W", 0.0199, 0.3418, 0.0604], ["Se", 0.6868, 0.0084, 0.9939], ["Se", 0.687, 0.0089, 0.1258], ["O", 0.2591, 0.987, 0.4388], ["O", 0.1565, 0.917, 0.3257], ["Zr", 0.0391, 0.2662, 0.3378], ["O", 0.6307, 0.3588, 0.2846], ["Sc", 0.582, 0.374, 0.362], ["Sc", 0.753, 0.0265, 0.297], ["Sc", 0.8983, 0.614, 0.7738], ["O", 0.2636, 0.5437, 0.7241], ["O", 0.2229, 0.9402, 0.7461], ["Sc", 0.5268, 0.3012, 0.5075], ["Zr", 0.4363, 0.9404, 0.6384], ["Sc", 0.0362, 0.0609, 0.6873], ["O", 0.8452, 0.2406, 0.8172], ["O", 0.7577, 0.336, 0.3715], ["Sc", 0.7498, 0.5361, 0.5687], ["O", 0.2261, 0.3517, 0.318], ["Sc", 0.3355, 0.9661, 0.3703], ["Sc", 0.9242, 0.2562, 0.7418], ["O", 0.3865, 0.6507, 0.3959], ["O", 0.5436, 0.1003, 0.7907], ["Sc", 0.6719, 0.6631, 0.4786], ["O", 0.3142, 0.6182, 0.2782], ["O", 0.2211, 0.7261, 0.3557], ["Sc", 0.7128, 0.2982, 0.7861], ["O", 0.7746, 0.597, 0.3833], ["O", 0.9242, 0.7961, 0.8073], ["Sc", 0.3325, 0.4481, 0.3806], ["O", 0.0867, 0.977, 0.5381], ["Sc", 0.0237, 0.318, 0.48], ["Sc", 0.3482, 0.9643, 0.5081], ["O", 0.949, 0.5946, 0.308], ["Sc", 0.8152, 0.3846, 0.2981], ["O", 0.2267, 0.3034, 0.6461], ["O", 0.6948, 0.0182, 0.4654], ["O", 0.3273, 0.0079, 0.585], ["O", 0.0202, 0.641, 0.4312], ["O", 0.6882, 0.3327, 0.5542], ["O", 0.8289, 0.8364, 0.508], ["Sc", 0.8287, 0.7058, 0.6625], ["Sc", 0.676, 0.6967, 0.3469], ["O", 0.7633, 0.4742, 0.6437], ["O", 0.1598, 0.8507, 0.8958], ["Sc", 0.6783, 0.137, 0.4083], ["O", 0.9959, 0.8798, 0.4305], ["O", 0.7429, 0.9562, 0.82], ["O", 0.5843, 0.766, 0.7548], ["O", 0.6643, 0.6614, 0.6139], ["O", 0.3905, 0.6186, 0.6054], ["O", 0.3295, 0.167, 0.5115], ["O", 0.6786, 0.7842, 0.4147], ["Sc", 0.0337, 0.9989, 0.3082], ["O", 0.6127, 0.382, 0.4411], ["O", 0.2865, 0.0779, 0.8293], ["Sc", 0.5918, 0.9502, 0.7652], ["O", 0.6177, 0.8243, 0.3061], ["Zr", 0.2727, 0.3758, 0.7191], ["O", 0.3366, 0.7935, 0.4669], ["O", 0.9129, 0.2867, 0.6618], ["O", 0.9279, 0.7236, 0.5907], ["O", 0.3619, 0.1124, 0.232], ["O", 0.3786, 0.2999, 0.7594], ["O", 0.5389, 0.7129, 0.5046], ["Zr", 0.2537, 0.1612, 0.586], ["O", 0.0784, 0.2181, 0.7392], ["O", 0.4311, 0.8529, 0.5635], ["Zr", 0.2421, 0.655, 0.566], ["O", 0.0677, 0.9468, 0.2339], ["Sc", 0.765, 0.0668, 0.644], ["O", 0.5698, 0.4949, 0.5343], ["O", 0.8741, 0.8424, 0.3362], ["Zr", 0.1995, 0.6297, 0.4289], ["O", 0.3006, 0.2989, 0.4284], ["O", 0.5106, 0.9455, 0.384], ["O", 0.8315, 0.2942, 0.4645], ["O", 0.9188, 0.2409, 0.549], ["O", 0.991, 0.1175, 0.4692], ["O", 0.7364, 0.9896, 0.566], ["O", 0.9496, 0.1088, 0.2811], ["Sc", 0.8691, 0.967, 0.417], ["O", 0.5152, 0.5062, 0.3515], ["Sc", 0.4298, 0.7846, 0.3257], ["Zr", 0.7131, 0.1526, 0.5294], ["O", 0.1466, 0.2395, 0.5495], ["O", 0.705, 0.1642, 0.2776], ["Sc", 0.525, 0.1541, 0.28], ["O", 0.408, 0.8472, 0.7213], ["Sc", 0.8169, 0.4678, 0.4355], ["Sc", 0.9372, 0.4819, 0.6646], ["Zr", 0.18, 0.115, 0.4513], ["Sc", 0.1293, 0.8525, 0.6067], ["O", 0.4723, 0.5104, 0.6922], ["Sc", 0.9717, 0.7314, 0.3652], ["Sc", 0.1201, 0.595, 0.294], ["O", 0.7103, 0.4599, 0.8079], ["O", 0.6321, 0.1209, 0.6119], ["O", 0.1117, 0.4117, 0.4049], ["Sc", 0.4757, 0.498, 0.6083], ["Sc", 0.1968, 0.7586, 0.7264], ["O", 0.096, 0.6968, 0.7938], ["Sc", 0.9328, 0.0352, 0.5438], ["O", 0.4516, 0.3027, 0.6068], ["Sc", 0.4516, 0.6905, 0.697], ["O", 0.0898, 0.5089, 0.6101], ["Zr", 0.3965, 0.1217, 0.7549], ["O", 0.4395, 0.0942, 0.6785], ["O", 0.8907, 0.4217, 0.7432], ["O", 0.5401, 0.1189, 0.4895], ["O", 0.7535, 0.08, 0.7247], ["O", 0.0001, 0.3919, 0.2934], ["Sc", 0.062, 0.3106, 0.6067], ["Sc", 0.1249, 0.8761, 0.8229], ["O", 0.2389, 0.7738, 0.64], ["Sc", 0.5817, 0.7952, 0.5763], ["Sc", 0.5948, 0.269, 0.6396], ["Zr", 0.9903, 0.7874, 0.4985], ["Sc", 0.5279, 0.8266, 0.4455], ["O", 0.3979, 0.9365, 0.2892], ["Sc", 0.5804, 0.4568, 0.7483], ["O", 0.5807, 0.8751, 0.651], ["O", 0.0659, 0.1064, 0.376], ["O", 0.875, 0.8855, 0.7001], ["O", 0.4673, 0.1631, 0.3546], ["O", 0.954, 0.0935, 0.6256], ["O", 0.8193, 0.1012, 0.3703], ["O", 0.9938, 0.6752, 0.6949], ["O", 0.1626, 0.521, 0.5032], ["Sc", 0.2261, 0.9144, 0.253], ["Sc", 0.7819, 0.819, 0.7695], ["O", 0.8215, 0.6004, 0.4955], ["O", 0.1506, 0.0194, 0.6448], ["O", 0.1523, 0.7712, 0.5359], ["O", 0.6007, 0.3065, 0.7228], ["O", 0.1664, 0.7202, 0.2292], ["O", 0.745, 0.637, 0.7344], ["H", 0.033, 0.9669, 0.2027], ["H", 0.2354, 0.7134, 0.2097], ["H", 0.3411, 0.1763, 0.2159], ["H", 0.3152, 0.5338, 0.2766], ["H", 0.7272, 0.9282, 0.8564], ["H", 0.1198, 0.7601, 0.9092], ["H", 0.3267, 0.1135, 0.863], ["H", 0.8158, 0.1501, 0.8306]]}, "structure_after_r2scan": {"lattice_angstrom": [[11.424, 0.0, 0.0], [-5.712, 9.894, 0.0], [0.0, 0.0, 25.341]], "sites_fractional": [["W", 0.2045, 0.6699, 0.0443], ["Se", 0.872, 0.3363, 0.9783], ["Se", 0.8712, 0.3362, 0.1105], ["W", 0.372, 0.0032, 0.044], ["Se", 0.037, 0.6685, 0.9783], ["Se", 0.0369, 0.6695, 0.1098], ["W", 0.2049, 0.1696, 0.0447], ["Se", 0.8713, 0.8363, 0.9781], ["Se", 0.8721, 0.8362, 0.1101], ["W", 0.3716, 0.5032, 0.0448], ["Se", 0.0387, 0.1698, 0.9786], ["Se", 0.0381, 0.1695, 0.1106], ["W", 0.5385, 0.8359, 0.0449], ["Se", 0.2049, 0.503, 0.9787], ["Se", 0.2047, 0.5034, 0.1106], ["W", 0.5384, 0.3362, 0.0443], ["Se", 0.2054, 0.004, 0.9782], ["Se", 0.2052, 0.0019, 0.1098], ["W", 0.7049, 0.6695, 0.0444], ["Se", 0.3711, 0.3362, 0.9787], ["Se", 0.3719, 0.3361, 0.1106], ["W", 0.872, 0.003, 0.0444], ["Se", 0.538, 0.6695, 0.9787], ["Se", 0.5386, 0.6694, 0.1107], ["W", 0.7052, 0.1699, 0.0442], ["Se", 0.3726, 0.8364, 0.9788], ["Se", 0.3716, 0.8367, 0.1104], ["W", 0.8709, 0.5023, 0.0443], ["Se", 0.5385, 0.1698, 0.978], ["Se", 0.5389, 0.1698, 0.11], ["W", 0.0384, 0.8363, 0.0437], ["Se", 0.7047, 0.5029, 0.9782], ["Se", 0.7046, 0.5026, 0.1103], ["W", 0.0381, 0.3363, 0.0446], ["Se", 0.7048, 0.0023, 0.9786], ["Se", 0.7056, 0.0035, 0.1104], ["O", 0.2699, 0.996, 0.4449], ["O", 0.159, 0.922, 0.3313], ["Zr", 0.0284, 0.2654, 0.3433], ["O", 0.6049, 0.3417, 0.2963], ["Sc", 0.5415, 0.3462, 0.3755], ["Sc", 0.7466, 0.0182, 0.3069], ["Sc", 0.8922, 0.6106, 0.7791], ["O", 0.2609, 0.5601, 0.7267], ["O", 0.2267, 0.9272, 0.7515], ["Sc", 0.5166, 0.3091, 0.5156], ["Zr", 0.4315, 0.9447, 0.6409], ["Sc", 0.033, 0.0683, 0.693], ["O", 0.8276, 0.2349, 0.8217], ["O", 0.7392, 0.3421, 0.3822], ["Sc", 0.7472, 0.5463, 0.5752], ["O", 0.2131, 0.3522, 0.318], ["Sc", 0.3315, 0.9403, 0.3789], ["Sc", 0.9078, 0.253, 0.7464], ["O", 0.379, 0.6437, 0.3967], ["O", 0.5284, 0.099, 0.7942], ["Sc", 0.6722, 0.6524, 0.475], ["O", 0.2938, 0.6077, 0.2795], ["O", 0.2094, 0.7186, 0.3587], ["Sc", 0.6967, 0.296, 0.7916], ["O", 0.7853, 0.6294, 0.4004], ["O", 0.9236, 0.7921, 0.8141], ["Sc", 0.3318, 0.4454, 0.3777], ["O", 0.0793, 0.9796, 0.5494], ["Sc", 0.0217, 0.3179, 0.4883], ["Sc", 0.3497, 0.9574, 0.5128], ["O", 0.9331, 0.5971, 0.3148], ["Sc", 0.7961, 0.3874, 0.3089], ["O", 0.2199, 0.3105, 0.6507], ["O", 0.6666, 0.022, 0.4702], ["O", 0.3235, 0.0173, 0.5859], ["O", 0.0195, 0.6377, 0.4352], ["O", 0.684, 0.3419, 0.5607], ["O", 0.8324, 0.8455, 0.5044], ["Sc", 0.823, 0.7107, 0.6695], ["Sc", 0.6807, 0.6992, 0.3493], ["O", 0.7494, 0.4789, 0.6507], ["O", 0.2054, 0.8382, 0.8885], ["Sc", 0.6658, 0.1336, 0.4069], ["O", 0.0167, 0.896, 0.4348], ["O", 0.7391, 0.956, 0.8263], ["O", 0.5842, 0.772, 0.7585], ["O", 0.6597, 0.6719, 0.6211], ["O", 0.3838, 0.6207, 0.6077], ["O", 0.3112, 0.2012, 0.5119], ["O", 0.6792, 0.7923, 0.4154], ["Sc", 0.0369, 0.0063, 0.3102], ["O", 0.6096, 0.4123, 0.4511], ["O", 0.2522, 0.0823, 0.8253], ["Sc", 0.5849, 0.9511, 0.7714], ["O", 0.6138, 0.8135, 0.3061], ["Zr", 0.2661, 0.3872, 0.7234], ["O", 0.3354, 0.8045, 0.4603], ["O", 0.895, 0.2843, 0.6668], ["O", 0.9254, 0.7312, 0.5985], ["O", 0.3718, 0.0989, 0.2315], ["O", 0.3682, 0.3065, 0.7631], ["O", 0.5423, 0.7128, 0.5045], ["Zr", 0.2412, 0.1698, 0.5886], ["O", 0.0707, 0.2295, 0.7424], ["O", 0.4214, 0.8515, 0.5644], ["Zr", 0.2307, 0.6544, 0.5739], ["O", 0.0799, 0.9616, 0.2358], ["Sc", 0.7556, 0.0672, 0.6459], ["O", 0.5707, 0.5076, 0.5414], ["O", 0.8792, 0.8533, 0.3416], ["Zr", 0.1963, 0.6225, 0.4323], ["O", 0.3382, 0.2816, 0.4073], ["O", 0.5188, 0.9338, 0.3808], ["O", 0.8311, 0.3013, 0.4705], ["O", 0.9069, 0.2421, 0.5558], ["O", 0.9959, 0.1229, 0.4729], ["O", 0.7309, 0.9904, 0.5677], ["O", 0.9414, 0.109, 0.2871], ["Sc", 0.8759, 0.9628, 0.4219], ["O", 0.5209, 0.5112, 0.3553], ["Sc", 0.4259, 0.7719, 0.325], ["Zr", 0.7058, 0.1618, 0.5314], ["O", 0.1302, 0.2501, 0.5559], ["O", 0.7014, 0.1624, 0.293], ["Sc", 0.519, 0.1406, 0.289], ["O", 0.41, 0.8506, 0.7232], ["Sc", 0.814, 0.4746, 0.4436], ["Sc", 0.9214, 0.4807, 0.6702], ["Zr", 0.1916, 0.1191, 0.4446], ["Sc", 0.127, 0.8657, 0.6117], ["O", 0.466, 0.5152, 0.6962], ["Sc", 0.9762, 0.7396, 0.3723], ["Sc", 0.1038, 0.5935, 0.2975], ["O", 0.6972, 0.4584, 0.8128], ["O", 0.6226, 0.1222, 0.6147], ["O", 0.119, 0.4031, 0.413], ["Sc", 0.4717, 0.5039, 0.6127], ["Sc", 0.195, 0.7422, 0.7301], ["O", 0.0894, 0.6849, 0.7971], ["Sc", 0.9279, 0.0396, 0.547], ["O", 0.4426, 0.3056, 0.6083], ["Sc", 0.4574, 0.7004, 0.699], ["O", 0.0789, 0.5103, 0.618], ["Zr", 0.3841, 0.1209, 0.7568], ["O", 0.4306, 0.0958, 0.6809], ["O", 0.875, 0.4174, 0.7486], ["O", 0.5269, 0.1341, 0.4976], ["O", 0.7418, 0.0746, 0.7278], ["O", 0.9823, 0.3933, 0.3051], ["Sc", 0.0492, 0.3125, 0.6139], ["Sc", 0.1261, 0.8705, 0.8247], ["O", 0.2335, 0.7797, 0.6437], ["Sc", 0.5767, 0.7964, 0.5757], ["Sc", 0.5853, 0.2714, 0.6424], ["Zr", 0.9911, 0.7973, 0.5043], ["Sc", 0.528, 0.8246, 0.4459], ["O", 0.3897, 0.923, 0.2937], ["Sc", 0.571, 0.4584, 0.7529], ["O", 0.5744, 0.8763, 0.6512], ["O", 0.069, 0.1127, 0.3785], ["O", 0.8788, 0.8902, 0.7093], ["O", 0.4771, 0.1384, 0.3673], ["O", 0.9458, 0.093, 0.6308], ["O", 0.8197, 0.1006, 0.3786], ["O", 0.9856, 0.6705, 0.7015], ["O", 0.1598, 0.5287, 0.5088], ["Sc", 0.2247, 0.9116, 0.2579], ["Sc", 0.7806, 0.8198, 0.7775], ["O", 0.8273, 0.6085, 0.5038], ["O", 0.1546, 0.0328, 0.6525], ["O", 0.1497, 0.7766, 0.5404], ["O", 0.5875, 0.3056, 0.7274], ["O", 0.1489, 0.7173, 0.2308], ["O", 0.739, 0.6398, 0.7412], ["H", 0.0569, 0.9876, 0.2031], ["H", 0.2112, 0.7028, 0.2099], ["H", 0.3539, 0.1644, 0.2153], ["H", 0.2845, 0.5182, 0.2783], ["H", 0.7283, 0.9361, 0.8635], ["H", 0.2001, 0.7519, 0.8841], ["H", 0.2688, 0.1533, 0.8497], ["H", 0.8033, 0.147, 0.8363]]}, "definitions": "The barrier for holes is the channel's valence edge less the insulator's, and that for electrons is the insulator's conduction edge less the channel's. By our own rule, the glass's valence edge passes over one filled level for every 20 anions, which in oxides usually puts it 0.2 to 0.7 eV under the highest, and with nitrogen can put it further. Its conduction edge passes over up to as many empty levels that are spread over fewer than ten atoms.", "run_times": ["r²SCAN and HSE06 on the channel in our DFT code, 2 runs (3 to 12 atoms): 24 to 45 s each on 16 vCPUs (AMD EPYC, Intel Xeon).", "melt, quench and vibrations of the glass with PET-MAD, 6 runs (104 atoms): 4,457 to 4,699 s each on 4 vCPUs (AMD EPYC).", "r²SCAN relaxation of the glass in our DFT code, 6 runs (104 atoms): 127 to 470 s each on 16 vCPUs (AMD EPYC, Intel Xeon).", "levels of the glass in our DFT code, once with HSE06 and twice with dielectric-dependent PBE0, 6 runs (104 atoms): 220 to 714 s each on 16 vCPUs (AMD EPYC, Intel Xeon).", "melt and quench of the film with PET-MAD, 16 runs (142 atoms): 1,875 to 2,496 s each on 4 vCPUs (AMD EPYC).", "relaxation of the sheet on the film with PET-MAD and D3, 16 runs (178 atoms): 267 to 753 s each on 4 vCPUs (AMD EPYC, Intel Xeon).", "r²SCAN+rVV10 relaxation of the stack in our DFT code, 16 runs (178 atoms): 90 to 401 s each on 16 vCPUs (AMD EPYC, Intel Xeon)."]}